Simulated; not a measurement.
{"formula": "ThFe3", "space_group": "R-3m", "property": "plasma frequency and Fermi velocity", "method": {"name": "r²SCAN", "program": "The DFT code and BoltzTraP2 26.3.1", "known_error": "In our tests on 28 metals, its plasma frequencies missed the measured ones by 13% in the median and were mostly too high, most of all in the magnets Fe and FeSn, at 1.7 and 2.6 times the measured."}, "notes": ["BoltzTraP2 interpolated the bands from 290 irreducible k-points. The sums over the Fermi surface are at 300 K, without spin–orbit coupling. The plasma frequency is Drude's, unscreened. All electrons are taken to have one mean free path λ, which isn't calculated. Correlations that make electrons heavier are left out.", "These are the figures of the magnetic order that is given, and can change much with that order.", "The remaining notes are on the crystal's structure and ground state.", "r²SCAN puts the magnetic metals Cr, Fe and Co too low in energy beside many of their compounds, so one that has been made can seem unstable, most of all where that element is among its competing phases.", "r²SCAN can give a metal moments that are too large, or that the real one lacks, and can choose the wrong order."], "values": {"plasma_frequency_eV": 2.92, "rms_fermi_velocity_1e5_m_per_s": 2.43, "resistivity_times_mean_free_path_1e-16_ohm_m2": 15.9, "lowest_plasma_frequency_eV": 2.84, "highest_plasma_frequency_eV": 3.06, "resistivity_times_mean_free_path_along_best_axis_1e-16_ohm_m2": 15.4, "resistivity_times_mean_free_path_along_worst_axis_1e-16_ohm_m2": 16.8, "spin_polarisation_of_current_percent": 16}, "structure": {"cell": {"a": 5.192, "c": 25.24}, "sites": [["Th", "3a", 0, 0, 0], ["Th", "6c", 0, 0, 0.1415], ["Fe", "3b", 0, 0, 0.5], ["Fe", "6c", 0, 0, 0.3323], ["Fe", "18h", 0.1644, 0.8356, 0.4141]], "relaxed_in": "r²SCAN", "starting_structure": "a calculated one from the Materials Project"}, "ground_state": {"method": "r²SCAN", "program": "dft", "energy_above_hull_meV_per_atom": 54, "magnetic_order": "ferromagnetic"}, "notes_on_the_results": {"notes": ["The plasma frequency is 2.84 eV in the ab plane and 3.06 along c, with a root mean square of 2.92.", "The resistivity times λ is 15.4 × 10⁻¹⁶ Ω m² in the ab plane and 16.8 along c, with a harmonic mean of 15.9.", "The mean plasma frequency is 2.22 eV for the majority spin and 1.89 eV for the minority spin, which add in squares. In these sums the two spins have 0.25 and 0.65 states per eV and atom, with root-mean-square velocities of 3.51 and 1.85 × 10⁵ m/s. With one relaxation time, the current's spin polarisation is 16%, in favour of the majority spin."]}, "run_times": {"this_property": ["r²SCAN single point with band energies, 5 runs (12 atoms, 512 k-points, spin-polarised): from 19 s (bands at 48 k-points) to 51 s (bands at 320 k-points) on 16 vCPUs (AMD EPYC), summing to 3.2 min.", "BoltzTraP2, band interpolation and Boltzmann transport, 3 runs (12 atoms, 21 bands): from 5 s (48 irreducible k-points) to 5 s (290 irreducible k-points) on 4 vCPUs (Intel Xeon), summing to 15 s.", "Together these used 52 vCPU-minutes."]}}